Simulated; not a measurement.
{"material": "amorphous InGaZnO₄", "defect": "interstitial F", "method": "These results are calculated by density functional theory, in the hybrid HSE06 unless a key names another functional. The film is modelled by 6 periodic cells, with no surface, which were chosen from 8 for a low energy and a wide gap. First the learned potential PET-MAD-S 1.6 quenched them from the melt at about 60 K/ps, with springs to keep hot anions from pairing. r²SCAN then aged each by keeping whichever of over 100 local disturbances lowered it, and r²SCAN+rVV10 relaxed it to zero stress. Plain r²SCAN then relaxed its atoms once more. Each site is a random hollow of a cell. The film only relaxes about the defect, and isn't melted or annealed with it, so an impurity that was there during growth may be bonded otherwise. The search can move the defect by a bond or more, and to another place at each charge. Our plane-wave PAW DFT code relaxed each charge at fixed volume and spin, first in r²SCAN (500 eV) from distorted starts and from the neighbouring charges' structures, and then in HSE06 (450 eV) from the best of those, at the k-point (¼, ¼, ¼), with Γ too for the band edges. Spin–orbit coupling and zero-point motion are left out. Charged cells have Kumagai and Oba's correction, and vertical levels that of Gake et al., both in our own code, with the film's dielectric constants from perturbation theory in r²SCAN, at Γ in one to three of its cells.", "known_error": "In our tests, mostly on vacancies, H and main-group guests in oxides and nitrides, a site's thermodynamic level in HSE06 moved by 0.05 eV in VASP at the same structures (root mean square), by 0.2 in a cell four times as large, and by 0.2 with 60% more starts, which moved a mean of six sites by 0.1. Most hardly moved, and a few by 1 eV or more. Those starts moved HSE06's vertical levels by 0.4 eV, and formation energies in both HSE06 and r²SCAN by 0.2, apart from two sites in Si₃N₄. Where we compared them, HSE06's gaps of such cells lay from about 1.5 eV under measured ones (SiO₂ and AlN) to about 1 over (Nb₂O₅), so whether a level near an edge is in a real film's gap isn't settled.", "check_against_measurements": "In HSE06, eleven vertical levels in amorphous oxides were 0.9 eV from measured absorption, photoemission and detrapping energies (root mean square), which misses our bar of 0.6, though an absorption also has the attraction that these leave out. The error in a change was 1.2 eV, against 2.1 for predicting none. HSE06's thermodynamic levels in two silicate glasses failed against redox potentials in melts: under 80% of pairs were in order, and changes were worse than predicting none. A melt compensates each charge and these cells don't, and the errors follow the defect's charge, by about 1 eV for each unit.", "definitions": "A level is the Fermi level at which two relaxed charges are equal in energy, whatever barrier lies between them. A vertical level keeps the atoms of its first charge, and has no attraction between electron and hole. Each method's edges are its own highest filled and lowest empty levels of the same cell with nothing added. They can be tail states, and they and the film's own traps can lie on the miscoordinated atoms that a fast quench leaves. U is the level at which a charge gains an electron less that at which it loses one. It is given only at sites where every carrier is on or beside the defect, so its mean needn't be the difference of the mean levels. A carrier counts as spread if under about half of it lies in a sphere of 15 atoms' volume. So small a cell can't hold a shallow, hydrogen-like state. A state with no unpaired electron is spin-restricted. Each method has its own state of each charge, which is the lowest that it found, except that one with a spread carrier has to be 0.7 eV lower to count, and one with a carrier trapped elsewhere 0.5 eV. Charges that weren't tried can be lower, as the film itself can trap further carriers. A bond is any contact within 0.45 Å of the covalent radii's sum that no third atom bridges at over 80°. Formation energies have the Fermi level at the method's own valence edge, and exchange atoms with F₂ molecules. They leave out what the glass itself gained, where undoing the defect shows a gain. An atom's spin or share is that in its Voronoi cell.", "charges_tried": ["0", "−1"], "site": "5 of 6", "place_angstrom": [5.72, 10.01, 6.55], "the_host_cells_atoms_by_number_of_bonds_in_r2scan": {"Ga": {"4": 8, "5": 6, "6": 1}, "In": {"5": 9, "6": 6}, "O": {"3": 26, "4": 33, "5": 1}, "Zn": {"4": 9, "5": 6}}, "structure_before_relaxing_made_from_the_r2scan_host": {"lattice_angstrom": [[10.6, -0.059, 0.395], [-0.066, 11.175, 0.141], [0.393, 0.138, 10.858]], "positions_angstrom": {"Ga1": [1.38, 1.58, 4.5], "Ga2": [7.53, 7.0, 7.79], "Ga3": [9.62, 3.79, 11.62], "Ga4": [6.83, 8.03, 1.94], "Ga5": [9.24, 5.79, 5.77], "Ga6": [1.79, 3.6, 10.09], "Ga7": [7.7, 9.01, 9.91], "Ga8": [8.9, 9.95, 2.84], "Ga9": [10.63, 9.94, 10.48], "Ga10": [6.16, 10.02, 4.34], "Ga11": [10.18, 0.3, 7.82], "Ga12": [4.55, 5.73, 8.02], "Ga13": [0.6, 0.94, 1.08], "Ga14": [3.79, 7.86, 2.95], "Ga15": [2.96, 10.73, 3.1], "In16": [4.74, 8.88, 8.29], "In17": [4.04, 1.18, 6.01], "In18": [5.61, 6.95, 5.17], "In19": [6.97, 5.19, 2.85], "In20": [2.23, 6.42, 6.03], "In21": [8.05, 1.34, 9.71], "In22": [6.56, 4.03, 5.97], "In23": [4.73, 2.64, 8.94], "In24": [10.04, 5.07, 8.82], "In25": [2.7, 0.05, 8.93], "In26": [8.59, 1.82, 3.44], "In27": [10.65, 8.45, 7.77], "In28": [0.81, 7.82, 3.64], "In29": [9.82, 7.12, 0.9], "In30": [0.23, 4.5, 3.02], "O31": [0.6, 2.84, 11.37], "O32": [8.21, 6.08, 9.19], "O33": [2.21, 4.14, 2.46], "O34": [0.51, 6.43, 2.05], "O35": [2.48, 11.25, 4.87], "O36": [0.88, 3.6, 8.49], "O37": [1.32, 8.24, 10.39], "O38": [10.33, 5.34, 10.89], "O39": [8.12, 6.76, 2.06], "O40": [5.58, 7.15, 3.04], "O41": [2.74, 2.77, 5.14], "O42": [0.54, 1.57, 6.31], "O43": [2.83, 6.67, 3.99], "O44": [5.39, 4.55, 9.18], "O45": [3.86, 10.44, 7.25], "O46": [8.47, 1.33, 7.61], "O47": [1.84, 1.09, 2.49], "O48": [6.68, 8.7, 5.5], "O49": [3.15, 2.37, 10.46], "O50": [8.86, 3.96, 2.55], "O51": [7.97, 11.05, 4.67], "O52": [1.2, -0.35, -0.07], "O53": [6.78, 8.56, 8.34], "O54": [3.13, 1.77, 7.86], "O55": [9.65, 8.81, 4.06], "O56": [5.58, 0.54, 4.77], "O57": [8.51, 3.34, 10.25], "O58": [6.19, 5.92, 7.02], "O59": [2.16, 9.14, 2.52], "O60": [5.65, 2.38, 6.96], "O61": [4.06, 10.01, 10.06], "O62": [4.07, 7.58, 6.56], "O63": [4.29, 9.35, 4.07], "O64": [10.51, 2.56, 4.36], "O65": [3.48, 7.29, 1.2], "O66": [7.12, 10.67, 10.28], "O67": [7.86, 2.65, 5.19], "O68": [10.95, 5.73, 5.14], "O69": [5.98, 4.92, 0.96], "O70": [9.68, 0.44, 2.34], "O71": [9.35, 9.18, 1.2], "O72": [4.34, 11.2, 1.99], "O73": [1.4, 8.38, 5.66], "O74": [4.21, 7.08, 9.25], "O75": [0.95, 6.62, 7.83], "O76": [9.0, 7.33, 6.73], "O77": [7.11, 1.85, 1.99], "O78": [5.32, 4.84, 4.45], "O79": [6.61, 8.07, 11.09], "O80": [1.01, 10.21, 8.31], "O81": [9.51, 10.02, 7.08], "O82": [9.87, 11.61, 9.85], "O83": [7.02, 9.69, 2.68], "O84": [9.47, 8.56, 9.65], "O85": [2.6, 5.19, 10.42], "O86": [4.55, 2.83, 2.53], "O87": [6.02, 1.85, 10.33], "O88": [9.13, 4.42, 7.02], "O89": [7.72, 5.6, 4.8], "O90": [3.25, 4.88, 7.04], "Zn91": [2.38, 8.95, 0.52], "Zn92": [7.26, 0.97, 6.08], "Zn93": [7.14, 4.77, 10.0], "Zn94": [3.66, 4.05, 3.83], "Zn95": [3.07, 9.4, 5.75], "Zn96": [8.57, 9.28, 5.63], "Zn97": [1.99, 3.18, 6.99], "Zn98": [5.28, 6.62, 10.97], "Zn99": [5.12, -0.26, 0.12], "Zn100": [5.55, 1.21, 2.92], "Zn101": [2.28, 5.76, 1.36], "Zn102": [5.82, 2.95, 1.01], "Zn103": [2.97, 2.49, 1.53], "Zn104": [9.54, 2.65, 6.36], "Zn105": [2.14, 6.77, 9.43], "F106": [5.72, 10.01, 6.55]}}, "gap_in_hse06_ev": 2.5, "gap_in_r2scan_ev": 1.34, "levels": [{"charges": "0/−1", "above_valence_edge_in_hse06_ev": 0.9, "below_conduction_edge_in_hse06_ev": 1.6, "above_valence_edge_in_r2scan_ev": 0.17, "notes_on_hse06": ["Here a carrier lies mainly on the film's atoms beyond the defect's first neighbours at charge 0, in a trap that the film has anyway or that the defect made."]}], "states_in_hse06": [{"charge": "0", "unpaired_electrons": 1, "carriers": "some trapped elsewhere in the film", "lowest_of_the_charges_tried_at_fermi_levels": "below 0.90 eV", "formation_energy_in_hse06_ev": -1.56, "formation_energy_in_r2scan_ev": -1.95, "bonds_of_the_added_F": "Zn at 1.98, In at 2.33 Å", "atoms_with_most_spin": [{"atom": "O51", "spin": 0.85, "from_the_added_atom_angstrom": 3.4, "bonds": "Zn at 2.11, Zn at 2.17, In at 2.42 Å"}], "other_minima": [{"uncorrected_energy_over_this_in_hse06_ev": 0.24, "unpaired_electrons": 1}, {"uncorrected_energy_over_this_in_hse06_ev": 0.52, "unpaired_electrons": 1, "carriers": "on or beside the defect"}], "unpaired_electrons_tried_in_either_method": [1], "starts": {"HSE06": 3, "r²SCAN": 15}, "largest_force_ev_per_angstrom": 0.016, "relaxed_positions_of_atoms_that_moved_over_0.15_angstrom": {"Ga10": [5.9, 9.84, 4.35], "In16": [4.82, 9.04, 8.15], "In18": [5.3, 6.87, 5.14], "In28": [0.63, 7.91, 3.6], "O43": [3.16, 6.52, 4.15], "O45": [3.57, 10.4, 7.19], "O46": [8.58, 1.43, 7.77], "O48": [6.53, 8.58, 5.5], "O51": [8.0, 11.14, 4.92], "O55": [9.54, 8.96, 4.13], "O63": [4.13, 9.27, 4.07], "O66": [7.2, 10.63, 10.49], "O67": [7.89, 2.57, 5.32], "O73": [1.27, 8.35, 5.58], "O88": [9.32, 4.45, 7.02], "O89": [7.83, 5.44, 4.78], "Zn92": [7.2, 0.97, 6.42], "Zn95": [2.88, 9.4, 5.71], "Zn96": [8.39, 9.16, 5.72], "F106": [6.02, 11.0, 7.73]}}, {"charge": "−1", "unpaired_electrons": 0, "lowest_of_the_charges_tried_at_fermi_levels": "above 0.90 eV", "formation_energy_in_hse06_ev": -0.66, "formation_energy_in_r2scan_ev": -1.78, "correction_included_in_hse06_ev": 0.08, "bonds_of_the_added_F": "Zn at 1.97, In at 2.37 Å", "unpaired_electrons_tried_in_either_method": [0], "starts": {"HSE06": 2, "r²SCAN": 9}, "largest_force_ev_per_angstrom": 0.028, "relaxed_positions_of_atoms_that_moved_over_0.15_angstrom": {"Ga12": [4.55, 5.86, 7.93], "In16": [4.84, 9.07, 8.14], "In17": [4.14, 1.11, 6.11], "O44": [5.33, 4.73, 9.23], "O45": [3.55, 10.36, 7.19], "O49": [3.18, 2.51, 10.45], "O60": [5.52, 2.6, 6.97], "O74": [4.19, 7.23, 9.15], "Zn92": [7.35, 0.8, 6.23], "Zn95": [2.95, 9.42, 5.62], "F106": [6.01, 11.05, 7.55]}}]}